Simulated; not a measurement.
{"formula": "K2NaGaP2", "space_group": "Ibam", "property": "surface energy and band edges", "of": {"face": "(1 0 1)", "termination": "P, with K2NaGa at 0.23 Å beneath it as cut"}, "method": {"name": "r²SCAN+rVV10 on a slab, with HSE06 for the band edges that are marked so", "program": "dft", "known_error": "In our tests on ten faces, ionisation energies were on average 0.4 eV off in HSE06 and 0.8 in r²SCAN, and up to 1.1 and 1.7 too low (MgO), and seven faces' affinities 0.3 and 0.4 eV off on average, and up to 0.9 and 1.2; the surface energy is untested."}, "notes": ["The band edges are the crystal's own, and leave out the face's states in the gap.", "The cut breaks 9.2 K–P (3.23 to 3.41 Å), 3.1 Ga–P (2.45 Å) and 3.1 Na–P (2.85 Å) bonds per nm², besides 3.1 K–P (3.73 Å) contacts, for the two new faces together.", "The slab is bare and stoichiometric. A learned potential (PET-OMat) chose its cut and starting positions, from which r²SCAN+rVV10 relaxed it, with its middle held. A reconstruction may have been missed.", "The remaining notes are on the crystal's structure and ground state.", "The gap in r²SCAN+rVV10 is typically 20 to 30% too narrow, by our tests."], "values": {"surface_energy_J_per_m2": 0.53, "ionisation_energy_eV": 3.58, "electron_affinity_eV": 1.76, "ionisation_energy_hse06_eV": 3.77, "electron_affinity_hse06_eV": 1.51, "gap_at_face_eV": 1.51, "filled_surface_states_above_valence_top_eV": 0.16, "empty_surface_states_below_conduction_bottom_eV": 0.16, "tensile_surface_stress_averaged_over_directions_N_per_m": 0.2, "outer_atoms_move_out_from_slab_middle_A": {"P": -0.11}}, "structure": {"cell": {"a": 6.54, "b": 14.387, "c": 6.35}, "sites": [["K", "8j", 0.2407, 0.1741, 0], ["Na", "4a", 0, 0, 0.25], ["Ga", "4b", 0.5, 0, 0.25], ["P", "8j", 0.2, 0.4075, 0]], "relaxed_in": "r²SCAN+rVV10", "starting_structure": "a measured one from the Crystallography Open Database", "slab": {"atoms": 60, "thickness_A": 22.8, "surface_cell": {"a": 8.52, "b": 8.52, "gamma": 115.3}}}, "ground_state": {"method": "r²SCAN+rVV10", "program": "dft", "energy_above_hull_meV_per_atom": 0, "magnetic_order": "none"}, "run_times": {"this_property": ["The learned potential PET-OMat, first guess at the structure, which DFT may not use (12 atoms): 10 s on 4 vCPUs (AMD EPYC).", "The learned potential PET-OMat, screening and relaxations of candidate slabs, 3 runs (at most 128 atoms): from 43 s (1 face) to 3.8 min (13 faces) on 16 vCPUs (AMD EPYC), summing to 5.9 min.", "r²SCAN+rVV10 relaxation in a fixed cell (24 atoms, 9 k-points, cell with vacuum, 3 steps): 15 s on 4 vCPUs (Intel Xeon 6975P-C).", "r²SCAN+rVV10 single point, 2 runs: 8 s (12 atoms, 4×4×4 k-mesh) and 33 s (24 atoms, 16 k-points, cell with vacuum) on 4 vCPUs (Intel Xeon 6975P-C).", "r²SCAN+rVV10 relaxation in a fixed cell, 5 runs (cell with vacuum): from 12 s (36 atoms, 9 k-points, 2 steps) to 28 s (60 atoms, 4 k-points, 4 steps) on 16 vCPUs (AMD EPYC), summing to 96 s.", "r²SCAN+rVV10 single point, 6 runs (cell with vacuum): from 8 s (24 atoms, 12 k-points) to 25 s (60 atoms, 9 k-points) on 16 vCPUs (AMD EPYC), summing to 93 s.", "r²SCAN+rVV10 single point, 4 runs: from 11 s (12 atoms, 54 k-points) to 22 s (24 atoms, 4 k-points, cell with vacuum) on 4 vCPUs (AMD EPYC), summing to 65 s.", "r²SCAN+rVV10 single point with band energies, 3 runs (cell with vacuum): from 32 s (36 atoms, 16 k-points, bands at 16 k-points) to 62 s (60 atoms, 9 k-points, bands at 20 k-points) on 16 vCPUs (AMD EPYC), summing to 2.2 min.", "r²SCAN+rVV10 single point with band energies (12 atoms, 32 k-points, bands at 1 k-point): 8 s on 4 vCPUs (AMD EPYC).", "HSE06 single point with band energies (12 atoms, 32 k-points, bands at 5 k-points): 15 s on 16 vCPUs (AMD EPYC).", "HSE06 single point, 3 runs (4 k-points, cell with vacuum): from 19 s (24 atoms) to 45 s (36 atoms) on 16 vCPUs (AMD EPYC), summing to 87 s.", "Together these used 3.6 vCPU-hours.", "These runs were for 3 cuts of its faces together."]}}